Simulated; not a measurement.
{"series": "Core levels after adsorption of OHx on amorphous HfO₂ with 6.7 F per nm²", "what_changes": "the number of H", "about": "These values are gathered from the members' own records, and the series may have further members that aren't given here. A pair of members is compared in the methods that have both. The methods disagree on it if two put it in opposite orders, each by more than any stated margin, and it's otherwise too close to tell if one is within that margin. Signs are counted likewise. A percentage is null where the mean size is within the margin. Agreement between methods doesn't show that they're right.", "quantities": [{"quantity": "O 1s binding energy from the clean face's vacuum level, in eV", "methods_and_checks": ["Plane-wave PAW DFT in VASP 6.6.1, as the difference of total energies with and without a core hole, corrected on a surface for the hole's periodic images. Each functional takes the same structure, which r²SCAN+rVV10 in our DFT code relaxed, mostly from a learned potential's proposal. Each element's binding energies are tied to one measured line, so the functionals' agreement on their size shows little, and it's their changes between members that test them. The runs have a frozen core, and on our test molecules r²SCAN's 2p shifts of Al, Si, P and S were on average 6 to 7% larger than all-electron PySCF's, by up to 0.6 eV, and some metals' were off by as large a share or more. A small shift whose initial- and final-state parts nearly cancel can be off by a larger one. A member with unlike atoms of an element gives the sort that its note names. Unless the quantity names an element, that atom can be of another element from one member to the next, as the one that binds comes first. Outside metals each face has its own zero, its vacuum level, so a change of binding energy between faces includes that of their potentials, and spectra wouldn't show it as it stands. Members can differ in their site and coverage, and their own records have the known errors."], "members": [{"member": "O", "note": "1s of O, bonded to O and 2 Hf of the surface; its own record has a doubt; its sort is unchecked against measurements. Its energy was slow to settle, probably as electrons drifted into a level that the hole pulls down, so every functional's value may include some or all of that transfer.", "r²SCAN": 537.73, "HSE06": 537.8, "PBEsol": 537.85}, {"member": "H2O", "note": "1s of O in H2O, bonded to 2 H, and to Hf of the surface; its sort is unchecked against measurements", "r²SCAN": 540.09, "HSE06": 540.12, "PBEsol": 539.97}], "agreement": {"margin": 0.1, "all methods": {"on_each_member's_sign": {"agree": 2, "disagree": 0}, "on_each_pair's_order": {"agree": 1, "disagree": 0}}, "HSE06 against r²SCAN": {"on_each_member's_sign": {"agree": 2, "disagree": 0}, "on_each_pair's_order": {"agree": 1, "disagree": 0}, "mean_difference": 0.05, "mean_absolute_difference_as_percent_of_the_mean_size": 0.0, "mean_absolute_difference_in_changes_between_members_as_percent_of_their_mean_size": 1.7}, "PBEsol against r²SCAN": {"on_each_member's_sign": {"agree": 2, "disagree": 0}, "on_each_pair's_order": {"agree": 1, "disagree": 0}, "mean_difference": 0.0, "mean_absolute_difference_as_percent_of_the_mean_size": 0.0, "mean_absolute_difference_in_changes_between_members_as_percent_of_their_mean_size": 10.2}}}, {"quantity": "shift from the substrate's own line, of a surface atom that the species has changed, in eV", "methods_and_checks": ["Plane-wave PAW DFT in VASP 6.6.1, as the difference of total energies with and without a core hole, corrected on a surface for the hole's periodic images. Each functional takes the same structure, which r²SCAN+rVV10 in our DFT code relaxed, mostly from a learned potential's proposal. Each element's binding energies are tied to one measured line, so the functionals' agreement on their size shows little, and it's their changes between members that test them. The runs have a frozen core, and on our test molecules r²SCAN's 2p shifts of Al, Si, P and S were on average 6 to 7% larger than all-electron PySCF's, by up to 0.6 eV, and some metals' were off by as large a share or more. A small shift whose initial- and final-state parts nearly cancel can be off by a larger one. A member with unlike atoms of an element gives the sort that its note names. Unless the quantity names an element, that atom can be of another element from one member to the next, as the one that binds comes first. Outside metals each face has its own zero, its vacuum level, so a change of binding energy between faces includes that of their potentials, and spectra wouldn't show it as it stands. Members can differ in their site and coverage, and their own records have the known errors."], "members": [{"member": "O", "note": "4f7/2 of surface Hf bonded to 5 O and F, and to O of the species; its sort is unchecked against measurements", "r²SCAN": 0.48, "HSE06": 0.51, "PBEsol": 0.45}, {"member": "H2O", "note": "4f7/2 of surface Hf bonded to 3 O and 3 F, and to O of the species; its sort is unchecked against measurements", "r²SCAN": 0.72, "HSE06": 0.75, "PBEsol": 0.67}], "agreement": {"margin": 0.1, "all methods": {"on_each_member's_sign": {"agree": 2, "disagree": 0}, "on_each_pair's_order": {"agree": 1, "disagree": 0}}, "HSE06 against r²SCAN": {"on_each_member's_sign": {"agree": 2, "disagree": 0}, "on_each_pair's_order": {"agree": 1, "disagree": 0}, "mean_difference": 0.03, "mean_absolute_difference_as_percent_of_the_mean_size": 5.0, "mean_absolute_difference_in_changes_between_members_as_percent_of_their_mean_size": 0.0}, "PBEsol against r²SCAN": {"on_each_member's_sign": {"agree": 2, "disagree": 0}, "on_each_pair's_order": {"agree": 1, "disagree": 0}, "mean_difference": -0.04, "mean_absolute_difference_as_percent_of_the_mean_size": 6.7, "mean_absolute_difference_in_changes_between_members_as_percent_of_their_mean_size": 8.3}}}]}